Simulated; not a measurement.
{"compound": "Fe(PH3)(CO)4", "formula": "C4H3FeO4P", "g_per_mol": 201.9, "ligands_with_charges_guessed_from_their_bond_lengths": {"PH3": "P, bound by 1 P", "CO": "[C-]#[O+], bound by 1 C"}, "crystal": "The start is a measured structure (at 123 K, Cornelia Hunger et al., 2013, doi:10.1039/c3cc46863a; COD 7110127). As it's used here, it's in Cc and is made of molecules, with 2 C4H3FeO4P in a primitive cell.", "method": "Plane-wave PAW DFT in VASP 6.6.1, at 520 eV, without spin–orbit coupling. rev-vdW-DF2 relaxed the crystal, with its cell and in its starting symmetry unless a mode at Γ proved clearly unstable, and the free molecule. r²SCAN-D4, r²SCAN+rVV10 and, in all but the dearest crystals, PBE0-D4 are single points on those structures. The compound is taken to stay this crystal and to evaporate whole: melting, other crystal forms, the loss of a ligand and decomposition weren't calculated, so a value doesn't show that it can be sublimed. Each molecule is in a cube that keeps it over 9 Å from its images, with a dipole correction. The crystal's k-mesh is 3×3×2 for its energies, in a primitive cell of 6.8×6.8×9.2 Å. PBE0's exact exchange is cut off at 7 Å in both phases. No larger or smaller molecule was tried in the vapour. Every method shares rev-vdW-DF2's harmonic vibrations. The crystal has no thermal expansion or disorder, which overstates the entropy of sublimation and the pressure. The gas is ideal, with one conformer and any mirror image. Above its melting point the real pressure is the liquid's, which is lower. The vibrations come from finite differences, of 0.007 Å in the gas and 0.015 Å in the crystal, in a cell of 104 atoms at one k-point, with Phonopy and no dipole–dipole correction. Imaginary modes count as real, and none as under 8 cm⁻¹. By our own approximation, each group that can turn has a weak further spring, so that its entropy tends to a free rotor's and doesn't grow without limit.", "known_errors": ["In a check against measurements, rev-vdW-DF2 met our marks for enthalpies and temperatures, but missed our mark for changes between like compounds. They're mostly halides, carbonyls, cyclopentadienyls and β-diketonates, with no amide or alkoxide. Some vibrations, single points and gases' shapes were redone after its first scores.", "On 69 measured crystals the enthalpy's mean error was 13% in rev-vdW-DF2, 13% in r²SCAN-D4, 19% in r²SCAN+rVV10 and 11% in PBE0-D4, with biases of +8%, +3%, +17% and +3%. Part of that is the measurements', as two of one compound differ by 13% on average, in the 39 that have several. In rev-vdW-DF2 the change between 92 like pairs was off by 14 kJ/mol (81% of its mean size), with the right sign in 40 of the 53 changes of 10 kJ/mol or more.", "On 29, the kelvins at which a measured pressure is reached were off by 8%, 12%, 8% and 12%, in that order of methods, and the pressures by a mean 1.0, 1.6, 1.0 and 1.7 powers of ten. For the 16 metal-organics, hypothetical packings included, log10 of the calculated pressure over the measured one averaged +1.2, +1.9, +0.1 and +2.4, and 9 M(acac)3's entropies of sublimation were 12 to 20% too high, which r²SCAN+rVV10's high enthalpies offset.", "Hypothetical packings were off by 24% in 25 enthalpies and 15% in 6 temperatures, in rev-vdW-DF2. The worst temperature, ZrBr4's, was off by -44%.", "A second DFT program, our DFT code, repeated 44 early crystals' static energies on the same structures. It differed by a mean 1.5% in r²SCAN+rVV10, but was always lower in rev-vdW-DF2: by 4 to 7% for compounds with carbon, and by up to 18% for halides.", "In small crystals, 680 eV (six tested) or finer grids (five) moved the static energies by 0.6% at most. Another 3 Å on the least vacuum and the mesh's least repeat (eleven) moved them by up to 0.3%, or 2% in SbI3. A larger cell for the vibrations moved six crystals' entropies by up to 1.6%, and their lowest optical modes by up to 7%, but in 39 whose first cell had forces of over 0.04 eV/Å it moved the entropy by up to 6%, and in 17 of those a low mode by 10 to 58%. ", "For a random 30 early molecules of over 35 atoms, a longer search of the gas's shapes, from another seed, gained at most 0.6 kJ/mol (0.3% of the static energy). "], "spin": {"net_unpaired_electrons": "0", "about": "No other spin of the crystal's own molecule was calculated."}, "sublimation": [{"change": "Fe(PH3)(CO)4, crystal → Fe(PH3)(CO)4, gas", "static_energy_kJ_per_mol": {"rev-vdW-DF2": 77.6, "r²SCAN-D4": 80.5, "r²SCAN+rVV10": 86.6, "PBE0-D4": 80.3, "range": "9.0 kJ/mol, 11% of their mean size"}, "enthalpy_at_298_K_kJ_per_mol": {"rev-vdW-DF2": 71.5, "r²SCAN-D4": 74.4, "r²SCAN+rVV10": 80.5, "PBE0-D4": 74.2, "range": "9.0 kJ/mol, 12% of their mean size"}, "entropy_at_298_K_and_1_bar_J_per_mol_K": 201, "zero_point_change_kJ_per_mol": -4.2}], "vapour_pressure_over_the_crystal": {"°C": [-50, 0, 25, 50], "log10_Pa": {"r²SCAN-D4": [-2.0, 2.5, 3.5], "r²SCAN+rVV10": [-3.4, 0.1, 1.4, 2.5], "PBE0-D4": [-1.9, 2.5, 3.5]}, "K_at_which_it_is_133_Pa_(1_Torr)": {"rev-vdW-DF2": 279, "r²SCAN-D4": 291, "r²SCAN+rVV10": 315, "PBE0-D4": 290, "range": "36 K, 12% of their mean size"}}, "parts_of_the_first_static_energy_kJ_per_mol": {"parting_the_rigid_molecules_in_rev-vdW-DF2": 79.9, "their_relaxing_in_the_gas_in_rev-vdW-DF2": -2.3, "the_D4_term_of_r²SCAN-D4": 42.1, "the_D4_term_of_PBE0-D4": 78.0}, "in_rev-vdW-DF2": {"mean_bonds_Å": {"measured": {"Fe–C": 1.792, "Fe–P": 2.219}, "relaxed_crystal": {"Fe–C": 1.775, "Fe–P": 2.229}, "gas": {"Fe–C": 1.779, "Fe–P": 2.199}}, "crystal": {"density_g_per_cm3": 1.874, "short_contacts_between_molecules_Å": {"C···H": 2.69, "P···O": 3.31, "O···H": 2.65, "Fe···O": 3.95}, "lowest_optical_modes_at_Γ_cm-1": "48 49 57 64 67 70 74 75 75 81 81 88", "space_group": "Cc", "hall_symbol": "C -2yc", "cell_Å_and_degrees": [11.747, 6.881, 9.224, 90.0, 106.325, 90.0], "fractional_sites": "Fe 0.3769 0.6695 0.0657; P 0.5359 0.6688 0.9791; O 0.5197 0.8843 0.3310; O 0.6730 0.1666 0.1898; O 0.3678 0.2426 0.0418; O 0.2456 0.8954 0.8002; C 0.4637 0.7982 0.2261; C 0.7541 0.1683 0.1407; C 0.8728 0.9118 0.0504; C 0.2992 0.8066 0.9051; H 0.5181 0.6889 0.8218; H 0.6223 0.8140 0.0334; H 0.1084 0.0010 0.0075"}, "gas": {"Fe(PH3)(CO)4": {"search": "The learned potential OrbMol-v2 relaxed 32 shaken starts, with any groups turned, and no other isomer tried. DFT relaxed the shape that it has in the crystal's start, and the potential's lowest. They ended within 0.3 kJ/mol.", "ligand_atoms_at_bonding_distance": "Fe has 4 C and 1 P", "dipole_D": 4.02, "symmetry_within_0.3_Å": {"symmetry_number": 3}, "lowest_modes_cm-1": "38 53 53 89 89 94 109 109 346 365 411 411", "structure_Å": "Fe 0.038 0.030 -0.043; P -1.253 -0.990 1.415; O 1.943 0.594 2.134; O 1.760 1.390 -1.988; O -2.169 1.905 -0.590; O 0.228 -2.498 -1.547; C 1.189 0.370 1.275; C 1.078 0.852 -1.218; C -1.298 1.163 -0.372; C 0.152 -1.499 -0.951; H -2.473 -1.557 0.967; H -0.738 -2.110 2.116; H -1.749 -0.252 2.520"}}}, "run_times": ["r²SCAN single point on a molecule, to choose its spin, in VASP (13 atoms): 44 s on 16 vCPUs (AMD EPYC).", "rev-vdW-DF2 relaxation of a crystal and its cell in VASP (26 atoms): 310 s on 16 vCPUs (AMD EPYC).", "rev-vdW-DF2 force constants of a crystal by finite differences in VASP (104 atoms): 4,377 s on 16 vCPUs (AMD EPYC).", "phonons and free energies from the force constants, in Phonopy (26 atoms): 5 s on 4 vCPUs (Intel Xeon).", "single points on a crystal, up to r²SCAN+rVV10, in VASP (26 atoms): 175 s on 16 vCPUs (AMD EPYC).", "single points on a crystal, up to PBE0, in VASP (26 atoms): 2,526 s on 16 vCPUs (AMD EPYC).", "rev-vdW-DF2 single point on a molecule in its crystal's shape, in VASP (13 atoms): 99 s on 16 vCPUs (AMD EPYC).", "a search of a molecule's shapes, with the learned potential OrbMol-v2 (13 atoms): 51 s on 8 vCPUs (Intel Xeon).", "rev-vdW-DF2 relaxation of a molecule in VASP, 2 runs (13 atoms): 526 to 705 s each on 16 vCPUs (AMD EPYC).", "rev-vdW-DF2 force constants of a molecule by finite differences in VASP (13 atoms): 1,115 s on 16 vCPUs (AMD EPYC).", "single points on a molecule, up to r²SCAN+rVV10, in VASP (13 atoms): 129 s on 16 vCPUs (AMD EPYC).", "single points on a molecule, up to PBE0, in VASP (13 atoms): 100 s on 16 vCPUs (AMD EPYC)."]}